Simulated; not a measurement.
{"formula": "K3ScNp2O9", "space_group": "P-3m1", "property": "magnetic ground state among collinear orders", "method": {"name": "r²SCAN", "program": "dft", "known_error": "On compounds of Ce, Yb and the actinides in our tests, it told rightly whether a magnet has a net moment or is an antiferromagnet in 29 of 41, and gave moments to 30 of 43 that have no magnetic order."}, "notes": ["The moments are spins alone, and a site's is that within a sphere whose radius is about 0.4 of its atom's shortest bond.", "A label such as O2 counts that element's sites, in the structure's order.", "The values with spin–orbit coupling rest on a further run, with no atom moved and the spins started along c. All the others leave it out. A small change in an actinide's spin doesn't show that the coupling matters little.", "A partly filled 5f shell has several states in r²SCAN, and a calculation can end in one that is up to 0.1 eV per atom above the lowest, with another gap and another ranking of the magnetic orders.", "The moments on neptunium are the spins alone, without the orbital moment, which opposes the spin and is usually as large or larger. The real moments on neptunium, and their order, may be quite different, or they may vanish.", "r²SCAN puts the filled 5f levels of neptunium too high and the empty ones too low, so the real gap may be much wider than r²SCAN's, as it was by 1.5 to 2 eV in our tests of three dioxides.", "With spin–orbit coupling a gap in r²SCAN is usually too narrow, so it needn't be nearer the real one than the gap without."], "caution": "Some of these results are doubtful; see the notes after them.", "structure": {"cell": {"a": 5.895, "c": 7.234}, "sites": [["K", "1a", 0, 0, 0], ["K", "2d", "1/3", "2/3", 0.3388], ["Sc", "1b", 0, 0, 0.5], ["Np", "2d", "1/3", "2/3", 0.825], ["O", "3e", 0.5, 0, 0], ["O", "6i", 0.1698, 0.8302, 0.6693]], "relaxed_in": "r²SCAN", "starting_structure": "a calculated one from the Alexandria database"}, "values": {"magnetic_order": "antiferromagnetic", "kind_of_order_is_decided_in_this_method": true, "net_moment_μB_per_formula_unit": 0.0, "site_moments_μB": {"Np": [1.02, -1.02], "O2": [0.04, -0.04]}, "with_spin_orbit": {"sizes_of_spin_moments_μB": {"Np": 0.95}}, "without_it_on_the_same_k_points": {"sizes_of_spin_moments_μB": {"Np": 1.02}}, "list_of_orders": [{"order": "the ground state's order (spins opposed in all of the Np–Np pairs at 4.24 Å and all at 5.81 Å)", "energy_meV_per_magnetic_atom": -17.5}, {"order": "spins opposed in all of the Np–Np pairs at 4.24 Å and none at 5.81 Å", "energy_meV_per_magnetic_atom": -16.8}, {"order": "spins opposed in 2/3 of the Np–Np pairs at 4.24 Å and 1/3 at 5.81 Å", "energy_meV_per_magnetic_atom": -11.9}, {"order": "spins opposed in 2/3 of the Np–Np pairs at 4.24 Å and 2/3 at 5.81 Å", "energy_meV_per_magnetic_atom": -11.2}, {"order": "parallel spins", "energy_meV_per_magnetic_atom": 0}]}, "ground_state": {"method": "r²SCAN", "program": "dft", "energy_above_hull_meV_per_atom": 12}, "notes_on_the_results": {"notes": ["By their coarse meshes of k-points, the list's energies can be several meV off.", "Spins are opposed in all of the Np–Np pairs at 4.24 Å and in all at 5.81 Å. The spins form alternating (001) layers, 2.5 to 4.7 Å apart. The pairs that O bridges at over 140° are Np–O–Np at 4.24 Å (180°), all opposed.", "This is the lowest state found from nine collinear starts. The list's distances and energies, per Np, are from rougher runs with fewer k-points, on the structure relaxed from parallel spins. With the full k-points, and relaxed only where that promised a gain, this state lies 17.6 meV per Np below parallel spins. Relaxing this order promised next to no gain, so its structure is the one to which the parallel start relaxed. The list leaves out further states, from −6.3 up."]}}